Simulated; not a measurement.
{"formula": "Sc2ZrInB", "space_group": "P4/mmm", "property": "electric field gradients and quadrupole couplings", "method": {"name": "r²SCAN", "program": "dft", "known_error": "In our tests on 74 crystals, 83 quadrupole couplings of various elements lay typically 10% from the measured ones, and within 25% four times in five, though small ones can be far off."}, "notes": ["The gradients are for atoms at rest. Vzz is the tensor's principal value of largest size. A coupling is the size of eQVzz/h, for the isotope's tabulated quadrupole moment Q (Stone, IAEA, INDC(NDS)-0833, 2021).", "Spin–orbit coupling is left out, which can move the gradients at and beside In. In our tests it moved some heavy elements' by next to nothing, and Bi's in Bi₂Se₃ by over half."], "caution": "Some of these results are doubtful; see the notes after them.", "structure": {"cell": {"a": 4.641, "c": 4.695}, "sites": [["Sc", "2e", 0, 0.5, 0.5], ["Zr", "1a", 0, 0, 0], ["In", "1c", 0.5, 0.5, 0], ["B", "1b", 0, 0, 0.5]], "relaxed_in": "r²SCAN", "starting_structure": "a calculated one from the Alexandria database"}, "values": {"sites": {"Sc": {"Vzz_1e21_V_per_m2": -10.0, "asymmetry": 0.14, "isotope": "45Sc", "quadrupole_coupling_size_MHz": 53.4, "highest_NQR_line_MHz": 11.4}, "Zr": {"Vzz_1e21_V_per_m2": -26.0, "asymmetry": 0.0, "isotope": "91Zr", "quadrupole_coupling_size_MHz": 110, "highest_NQR_line_MHz": 33.1}, "In": {"Vzz_1e21_V_per_m2": -0.16, "asymmetry": 0.0, "Vzz_axis": "along c", "isotope": "115In", "quadrupole_coupling_size_MHz": 3.01, "highest_NQR_line_MHz": 0.502}, "B": {"Vzz_1e21_V_per_m2": -0.23, "asymmetry": 0.0, "isotope": "11B", "quadrupole_coupling_size_MHz": 0.222, "highest_NQR_line_MHz": 0.111}}}, "ground_state": {"method": "r²SCAN", "program": "dft", "energy_above_hull_meV_per_atom": 75, "magnetic_order": "none"}, "notes_on_the_results": {"notes": ["By Löwdin's projections, In's p orbital along the axis of Vzz holds 1.00 electrons, and the two across it 0.96 each on average. These counts move charge from anions to cations, so they compare only between sites with like neighbours, and to about 0.03 electron. In our tests an imbalance of under 0.2 electron followed the gradient poorly.", "At Sc, Zr and B, a coarser mesh of k-points may change the gradient by up to a quarter, or by 0.04 × 10²¹ V/m² where it is small."]}, "run_times": {"this_property": ["r²SCAN single point with electric field gradients, 2 runs (5 atoms): 13 s (1,764 k-points) and 23 s (3,920 k-points) on 4 vCPUs (AMD EPYC).", "r²SCAN single point (5 atoms, 864 k-points): 10 s on 4 vCPUs (AMD EPYC).", "Together these used 3.1 vCPU-minutes."]}}